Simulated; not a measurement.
{"formula": "SrAg2GeSeS3", "space_group": "P1", "property": "second-order optical susceptibility", "method": {"name": "r²SCAN perturbation theory to third order, for the electrons at low frequency with the ions held", "program": "The DFT code, with our own scripts for the figures over directions", "known_error": "In our tests on CdTe, ZnGeP₂, GaAs and ZnO, whose gaps in r²SCAN are under 1.5 eV, the largest entries were 1.2, 1.2, 1.35 and 3.2 times those measured with infrared light (ZnO's by Zu et al., arXiv:2304.14532), and a smaller entry was far rougher."}, "notes": ["The response has local fields but no excitons, and keeps r²SCAN's own gap, which is about 0.7 eV on its k-mesh, though a mesh can miss the band edges.", "d is half of χ⁽²⁾, in Voigt's notation with x along a and y in the plane of a and b. Symmetry, and Kleinman's at low frequency, gives the entries that aren't listed, and all change sign in the inverted crystal.", "A powder's d is Kurtz and Perry's root mean square over orientations, which ignores phase matching. The largest d is a size, without its sign.", "The remaining notes are on the crystal's structure and ground state.", "r²SCAN puts Cu's and Ag's filled d levels too high, so such a compound's gap is typically 0.6 to 1.1 eV too narrow, and can close."], "structure": {"cell": {"a": 6.221, "b": 6.255, "c": 6.255, "alpha": 111.7, "beta": 113.12, "gamma": 103.1}, "sites": [["Ag", "1a", 0, 0, 0], ["Ag", "1a", 0.4048, 0.375, -0.0014], ["Sr", "1a", 0.205, 0.6921, 0.4932], ["Ge", "1a", 0.718, 0.2068, 0.5087], ["Se", "1a", 0.354, 0.8391, 0.1128], ["S", "1a", 0.0684, 0.1817, 0.5084], ["S", "1a", 0.6867, 0.5501, 0.4977], ["S", "1a", 0.7314, 0.22, 0.8741]], "relaxed_in": "r²SCAN", "starting_structure": "a calculated one from the Open Quantum Materials Database"}, "values": {"powder_d_pm_per_V": 7.69, "largest_d_with_pump_and_harmonic_polarised_alike_pm_per_V": 11.2, "light_polarised_for_that_d": "at θ = 83° from z and φ = −1° from x", "d_pm_per_V": {"d11": 10.8, "d23": -8.55, "d22": 6.74, "d12": -4.35, "d13": -3.52, "d31": 2.09, "d32": -0.37, "d14": 0.24, "d16": -0.18, "d33": -0.11}, "refractive_indices_for_light_polarised": {"at θ = 86° from z and φ = −133° from x": 2.369, "at θ = 52° from z and φ = 134° from x": 2.548, "at θ = 39° from z and φ = −38° from x": 2.629}, "miller_ratio_pm_per_V": 0.051}, "ground_state": {"method": "r²SCAN", "program": "dft", "energy_above_hull_meV_per_atom": 5, "magnetic_order": "none"}, "notes_on_the_results": {"notes": ["Miller's ratio is the powder's d over the cube of the mean linear susceptibility. The run bounds its own numerical error at 0.01 pm/V in an entry of d."]}, "run_times": {"this_property": ["r²SCAN DFPT Raman tensors and χ⁽²⁾ with their ground state (8 atoms, 4×4×4 k-mesh, 9×9×9 k-mesh for the density and further k-points of its own for the field's response): 16 min on 16 vCPUs (AMD EPYC)."]}}